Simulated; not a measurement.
{"material": "amorphous SiO₂/largely crystalline HfO₂ with an oxide layer of 50% Al and 50% Eu", "family": "dipole layers between amorphous silica and largely crystalline hafnia", "design": {"dopant": "Eu", "codopant": "Al", "share": 50}, "added_cations_1e14_per_cm2": {"Al": 3.63, "Eu": 3.63}, "method": "Learned potentials made this structure. NEP89 quenched the two films, and PET-MAD relaxed them, and then, with every mass set to 25 u, melted the middle of the stack at 5000 K, held it at 3200 K for 4.5 ps, cooled it to 1400 K in 9 ps and then to 100 K, and relaxed it. r²SCAN in VASP at 420 eV (PAW, Γ point, dipole correction) then relaxed it for up to 12 steps, towards 0.12 eV/Å. Atoms tagged 0 stayed where the potentials put them, and those tagged 2 moved as one body. A threshold shift is the vacuum step of a blank, which is the same stack with a layer of HfO₂, less this stack's. The learned potential is poor for open 4f shells, so it melted Y in place of Eu, and only the DFT relaxation tells the two apart. There Eu is trivalent, with its 4f electrons held in the core, so their levels are left out of the gap. Our DFT code has no PAW file of Eu, Gd or Yb with 4f in the core, so VASP calculated these cells. The undoped ones are our DFT code's.", "check_against_measurements": "This method missed its check: for six elements, differences between mean shifts were 0.32 V off, where 0.25 was allowed and predicting no change gives 0.44. That supports a large change's direction, and not its size. The other quantities are unchecked. Measured with Al alone, in other stacks: +40 mV for each 10¹⁴/cm² (Suarez-Segovia et al., IEEE Electron Device Letters), and +0.12 V for 0.56 nm of its oxide (Zheng et al., IEEE Transactions on Electron Devices, 2022). No measured shift was compared for Eu.", "limits": "There is no silicon channel, gate metal or fixed charge, and the layer was put at the interface by hand. The potentials have no explicit long-range electrostatics. PET-MAD's energies favour large dipoles more than r²SCAN's do, so it probably exaggerates differences between layers. The slab's free faces can set its gap. The melt's height is fixed by an assumed volume for each oxide, which the added thickness mostly repeats.", "note": "This is one small glass. Its step scatters from glass to glass by 0.6 to 1.2 V, depending on the layer, so only the mean of many is a prediction. A state's shares are of its weight inside VASP's PAW spheres, and another division would give other shares.", "zero_of_the_shifts": "The blank only adds HfO₂ to HfO₂, which should shift nothing, yet its vacuum step lies 0.26 ± 0.05 V from that of the stack with no layer, for an unknown cause. So the zero of these shifts is unsure by about that much, and those from the blank were mostly more negative than the measured ones. This layer's mean shift is negative from the blank and positive from the stack with no layer, so the calculation doesn't show which way it moves a threshold.", "threshold_shift_of_all_cells_V": {"mean": -0.202, "standard_error": 0.072, "cells": 128, "mean_from_the_stack_with_no_layer": 0.062}, "r2SCAN": {"vacuum_step_hafnia_less_silica_eV": -1.387, "slab_gap_eV": 3.908, "highest_filled_state_shares": {"O": 0.95, "Si": 0.01, "Hf": 0.01, "Al": 0.0, "Eu": 0.04}, "lowest_empty_state_shares": {"O": 0.18, "Si": 0.0, "Hf": 0.78, "Al": 0.0, "Eu": 0.03}, "threshold_shift_V": -0.253, "largest_force_left_eV_per_angstrom": 0.427, "dopants": {"Al": {"effective_coordination_number": 4.01, "oxygen_bond_angstrom": 1.789, "share_of_its_oxygens_on_Si": 0.2, "share_of_its_oxygens_on_Hf": 0.67}, "Eu": {"effective_coordination_number": 5.31, "oxygen_bond_angstrom": 2.312, "share_of_its_oxygens_on_Si": 0.59, "share_of_its_oxygens_on_Hf": 0.5}}, "Si_O_Si_bridges": 43, "oxygens_on_one_Si": 11, "O_O_bonds": 0}, "HSE06_on_that_structure": {"slab_gap_eV": 4.944}, "structure_from_the_learned_potentials": {"cell_angstrom": [10.5, 10.5, 29.0], "elements": "O O Si O Si O Si O O O O Si O Si O O Si O O O O O O Si O O O O Si O O O Si Si Si O O Si O O Si O Si O O Si Si O O Si O Si Si O Si Si O O O O O O O O O O O Si O O Si Si O O Hf Hf O O O Hf Hf O O O O Hf Hf O Hf O Hf Hf O O O O O O O Hf Hf O O O O O O O O O Hf Hf O O O Hf Hf O O Hf O Hf O O O O Hf O Hf Hf O Hf Hf O O O O O Hf O Hf O O O O O O Al O Eu O Al O O Eu Eu O Al Eu O O Al O O", "tags": "00001100111011010101000000110000100001011011001110101111010001100100101011122122111212212221211121221111211112211212122221222111222112221212122111111111111111111111", "positions_angstrom": [[2.664, 7.051, 7.597], [5.564, 3.476, 8.069], [6.219, 0.589, 7.099], [2.446, 10.055, 9.009], [4.433, 4.242, 11.814], [5.933, 0.264, 10.596], [6.163, 3.412, 6.568], [1.375, 8.033, 5.564], [5.838, 8.329, 11.748], [6.774, 6.61, 10.207], [3.248, 10.144, 15.242], [8.824, 4.387, 7.386], [4.846, 5.813, 11.883], [7.112, 3.276, 12.306], [7.292, 1.156, 8.211], [1.196, 5.415, 10.552], [5.41, 6.345, 6.075], [4.145, 7.23, 9.875], [6.736, 7.254, 5.765], [10.327, 6.681, 12.364], [0.376, 8.959, 7.816], [8.032, 5.595, 8.066], [9.531, 3.603, 8.626], [0.558, 3.048, 8.648], [3.46, 4.846, 8.647], [6.916, 9.828, 6.364], [7.72, 4.745, 12.283], [7.243, 2.502, 10.848], [0.179, 8.973, 6.217], [4.008, 6.889, 5.38], [3.392, 2.081, 8.669], [5.607, 4.732, 5.751], [1.36, 4.015, 11.34], [7.649, 8.38, 6.556], [3.836, 6.4, 8.524], [9.908, 4.815, 6.246], [5.872, 1.86, 6.102], [4.234, 9.266, 14.249], [5.21, 6.528, 7.673], [1.195, 7.862, 10.103], [9.617, 10.312, 11.379], [7.77, 8.082, 8.166], [5.363, 7.027, 10.911], [9.32, 6.801, 10.02], [9.162, 8.438, 5.918], [3.307, 0.58, 8.046], [7.987, 6.794, 9.118], [3.754, 7.799, 13.874], [0.291, 3.78, 12.475], [0.934, 4.253, 6.14], [2.864, 3.883, 12.073], [4.21, 3.451, 8.932], [7.202, 1.13, 9.932], [5.611, 9.253, 15.182], [1.071, 9.252, 9.28], [5.85, 9.972, 12.032], [0.987, 2.714, 5.518], [4.762, 3.562, 10.413], [1.383, 4.032, 7.669], [1.86, 5.415, 5.507], [4.829, 0.07, 7.794], [1.184, 2.923, 10.131], [8.518, 0.328, 10.33], [2.594, 0.757, 6.591], [7.766, 3.491, 6.587], [9.863, 0.755, 12.714], [0.278, 0.039, 5.711], [2.464, 6.873, 5.977], [4.474, 10.21, 12.904], [0.528, 1.597, 7.9], [0.277, 6.732, 10.837], [1.073, 1.298, 6.37], [4.985, 5.175, 18.258], [0.195, 8.689, 17.854], [4.144, 7.167, 18.182], [2.518, 8.687, 23.199], [1.047, 8.69, 21.805], [0.404, 3.276, 19.931], [9.018, 8.698, 21.598], [2.52, 1.685, 23.198], [6.783, 8.626, 19.551], [3.095, 9.056, 18.226], [2.791, 1.88, 19.306], [1.372, 10.438, 23.619], [8.566, 3.33, 15.936], [2.519, 5.183, 23.196], [10.436, 3.436, 22.083], [2.455, 6.766, 19.242], [7.772, 5.189, 23.183], [3.817, 6.936, 23.568], [5.182, 6.938, 22.093], [1.119, 5.074, 19.302], [3.816, 10.436, 23.574], [5.672, 1.79, 18.108], [10.455, 10.385, 15.415], [6.304, 6.534, 14.318], [9.019, 1.688, 21.601], [7.791, 2.463, 13.568], [1.05, 5.186, 21.8], [5.18, 10.437, 22.095], [3.926, 3.054, 18.357], [5.733, 8.561, 17.839], [3.378, 1.895, 16.693], [8.195, 8.894, 17.997], [3.764, 8.691, 21.613], [8.344, 8.153, 14.758], [8.506, 1.109, 18.615], [5.496, 3.402, 20.043], [10.116, 5.264, 17.9], [6.294, 8.688, 21.799], [5.183, 3.436, 22.092], [6.44, 5.188, 19.545], [7.721, 3.888, 18.708], [6.296, 1.686, 21.806], [7.84, 6.822, 19.611], [10.437, 6.938, 22.081], [9.423, 10.468, 17.33], [9.069, 6.941, 23.551], [6.626, 10.435, 23.618], [7.771, 8.689, 23.184], [9.022, 5.189, 21.598], [1.524, 8.683, 19.385], [1.372, 3.438, 23.619], [9.067, 10.44, 23.561], [3.768, 1.684, 21.612], [0.091, 7.002, 19.903], [1.713, 0.762, 16.015], [2.41, 4.332, 18.109], [7.774, 1.686, 23.189], [10.434, 10.44, 22.086], [3.816, 3.433, 23.568], [6.7, 7.574, 15.924], [6.966, 1.831, 19.564], [6.296, 5.189, 21.798], [6.627, 3.441, 23.614], [1.374, 6.935, 23.614], [5.354, 7.111, 19.938], [9.067, 3.439, 23.554], [9.321, 7.163, 18.296], [3.768, 5.183, 21.612], [8.732, 9.955, 14.042], [1.05, 1.688, 21.804], [6.628, 6.939, 23.612], [6.192, 10.472, 20.014], [7.052, 10.334, 13.025], [0.374, 10.195, 10.397], [4.672, 6.9, 16.268], [1.081, 1.634, 19.476], [8.075, 0.561, 15.762], [3.854, 2.778, 14.531], [7.917, 6.172, 16.965], [7.352, 2.155, 15.298], [5.658, 1.901, 15.398], [0.641, 10.455, 20.002], [4.968, 0.194, 16.822], [10.077, 2.615, 13.941], [0.617, 1.161, 17.691], [4.508, 6.36, 14.564], [8.228, 6.808, 12.725], [9.106, 8.981, 12.177], [3.858, 4.79, 14.545], [8.59, 4.472, 17.261], [5.452, 3.345, 12.753], [1.595, 2.159, 14.694]]}, "structure_after_r2SCAN": {"cell_angstrom": [10.5, 10.5, 29.0], "elements": "O O Si O Si O Si O O O O Si O Si O O Si O O O O O O Si O O O O Si O O O Si Si Si O O Si O O Si O Si O O Si Si O O Si O Si Si O Si Si O O O O O O O O O O O Si O O Si Si O O Hf Hf O O O Hf Hf O O O O Hf Hf O Hf O Hf Hf O O O O O O O Hf Hf O O O O O O O O O Hf Hf O O O Hf Hf O O Hf O Hf O O O O Hf O Hf Hf O Hf Hf O O O O O Hf O Hf O O O O O O Al O Eu O Al O O Eu Eu O Al Eu O O Al O O", "tags": "00001100111011010101000000110000100001011011001110101111010001100100101011122122111212212221211121221111211112211212122221222111222112221212122111111111111111111111", "positions_angstrom": [[2.664, 7.051, 7.597], [5.564, 3.476, 8.069], [6.219, 0.589, 7.099], [2.446, 10.055, 9.009], [4.372, 4.245, 11.952], [5.883, 0.32, 10.527], [6.163, 3.412, 6.568], [1.375, 8.033, 5.564], [5.795, 8.369, 11.647], [6.806, 6.618, 10.219], [3.07, 9.969, 14.982], [8.824, 4.387, 7.386], [4.858, 5.844, 11.847], [7.097, 3.148, 12.175], [7.292, 1.156, 8.211], [1.216, 5.37, 10.46], [5.41, 6.345, 6.075], [4.138, 7.262, 9.845], [6.736, 7.254, 5.765], [10.44, 6.687, 12.332], [0.376, 8.959, 7.816], [8.032, 5.595, 8.066], [9.531, 3.603, 8.626], [0.558, 3.048, 8.648], [3.46, 4.846, 8.647], [6.916, 9.828, 6.364], [7.791, 4.578, 12.256], [7.338, 2.476, 10.7], [0.179, 8.973, 6.217], [4.008, 6.889, 5.38], [3.392, 2.081, 8.669], [5.607, 4.732, 5.751], [1.329, 3.97, 11.278], [7.649, 8.38, 6.556], [3.836, 6.4, 8.524], [9.908, 4.815, 6.246], [5.872, 1.86, 6.102], [4.093, 9.156, 13.985], [5.21, 6.528, 7.673], [1.224, 7.842, 10.058], [9.586, 10.254, 11.3], [7.77, 8.082, 8.166], [5.356, 7.037, 10.865], [9.324, 6.773, 10.045], [9.162, 8.438, 5.918], [3.307, 0.58, 8.046], [8.002, 6.793, 9.111], [3.646, 7.713, 13.488], [0.237, 3.89, 12.415], [0.934, 4.253, 6.14], [2.801, 3.667, 11.9], [4.21, 3.451, 8.932], [7.206, 1.089, 9.874], [5.442, 9.072, 14.942], [1.086, 9.24, 9.259], [5.794, 9.991, 11.928], [0.987, 2.714, 5.518], [4.738, 3.707, 10.418], [1.383, 4.032, 7.669], [1.86, 5.415, 5.507], [4.829, 0.07, 7.794], [1.09, 2.839, 10.133], [8.455, 0.18, 10.258], [2.594, 0.757, 6.591], [7.766, 3.491, 6.587], [9.795, 0.701, 12.619], [0.278, 0.039, 5.711], [2.464, 6.873, 5.977], [4.378, 10.24, 12.749], [0.528, 1.597, 7.9], [0.341, 6.7, 10.796], [1.073, 1.298, 6.37], [4.84, 4.994, 17.857], [0.042, 8.503, 17.539], [3.975, 6.904, 17.738], [2.346, 8.517, 22.79], [0.876, 8.52, 21.396], [0.244, 3.136, 19.556], [8.847, 8.528, 21.189], [2.348, 1.515, 22.789], [6.586, 8.428, 19.213], [2.97, 8.917, 17.868], [2.633, 1.79, 18.967], [1.201, 10.268, 23.21], [8.363, 3.176, 15.722], [2.347, 5.013, 22.787], [10.264, 3.266, 21.674], [2.286, 6.613, 18.814], [7.601, 5.019, 22.774], [3.645, 6.766, 23.159], [5.01, 6.768, 21.684], [0.961, 4.922, 18.922], [3.644, 10.266, 23.164], [5.533, 1.73, 17.734], [10.332, 10.19, 15.236], [6.256, 6.432, 14.006], [8.847, 1.518, 21.192], [7.712, 2.25, 13.406], [0.879, 5.016, 21.391], [5.008, 10.267, 21.686], [3.77, 2.935, 17.997], [5.593, 8.239, 17.474], [3.216, 1.75, 16.389], [8.047, 8.77, 17.799], [3.593, 8.521, 21.203], [8.249, 8.052, 14.65], [8.339, 0.965, 18.359], [5.299, 3.269, 19.666], [9.948, 5.123, 17.563], [6.123, 8.519, 21.39], [5.011, 3.267, 21.683], [6.272, 5.043, 19.185], [7.569, 3.72, 18.447], [6.125, 1.516, 21.397], [7.664, 6.657, 19.304], [10.266, 6.768, 21.672], [9.304, 10.319, 17.125], [8.898, 6.771, 23.142], [6.454, 10.266, 23.208], [7.6, 8.519, 22.775], [8.851, 5.02, 21.188], [1.398, 8.503, 19.016], [1.2, 3.268, 23.21], [8.896, 10.27, 23.152], [3.597, 1.514, 21.203], [-0.058, 6.823, 19.54], [1.566, 0.592, 15.759], [2.251, 4.214, 17.712], [7.602, 1.516, 22.779], [10.262, 10.27, 21.676], [3.645, 3.263, 23.159], [6.563, 7.427, 15.618], [6.777, 1.695, 19.211], [6.125, 5.019, 21.389], [6.456, 3.271, 23.204], [1.203, 6.765, 23.205], [5.153, 6.905, 19.558], [8.895, 3.269, 23.145], [9.144, 7.017, 17.985], [3.597, 5.014, 21.203], [8.677, 9.845, 13.906], [0.879, 1.519, 21.394], [6.456, 6.77, 23.203], [5.914, 10.294, 19.538], [6.989, 10.275, 12.941], [0.365, 10.174, 10.356], [4.44, 6.638, 15.82], [0.934, 1.493, 19.159], [7.97, 0.408, 15.613], [3.772, 2.41, 14.14], [7.71, 6.001, 16.713], [7.195, 1.944, 15.092], [5.514, 1.604, 15.114], [0.478, 10.286, 19.611], [4.76, -0.074, 16.706], [9.939, 2.636, 13.822], [0.461, 1.062, 17.398], [4.466, 6.243, 14.043], [8.256, 6.7, 12.52], [9.09, 8.91, 12.083], [3.999, 4.59, 13.769], [8.412, 4.328, 17.006], [5.488, 3.137, 12.579], [1.49, 1.926, 14.398]]}, "run_times": ["melt and quench of 2 cells with the learned potential PET-MAD, 64 runs (164 atoms): 2,429 to 6,359 s each on 4 vCPUs (AMD EPYC, Intel Xeon).", "r²SCAN relaxation in VASP, 128 runs (164 atoms): 1,006 to 4,947 s each on 16 vCPUs (AMD EPYC, Intel Xeon).", "HSE06 single point in VASP, 4 runs (164 atoms): 1,212 to 1,855 s each on 16 vCPUs (AMD EPYC)."]}